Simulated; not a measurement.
{"formula": "Ba4LaSn3O12", "space_group": "Im-3m", "property": "electric field gradients and quadrupole couplings", "method": {"name": "r²SCAN", "program": "dft", "known_error": "In our tests on 74 crystals, none a known magnet or with a U, 83 quadrupole couplings lay typically 10% from the measured ones, but small ones can be far off, and in four salts with nearly degenerate d orbitals Fe's Mössbauer splittings were mostly 1.6 to 3 times too large."}, "notes": ["The gradients are for atoms at rest. Vzz is the tensor's principal value of largest size. A coupling is the size of eQVzz/h, for the isotope's tabulated quadrupole moment Q (Stone, IAEA, INDC(NDS)-0833, 2021). A site's number counts its element's sites in the structure's order.", "Spin–orbit coupling is left out, which can move the gradients at and beside Sn. In our tests it moved some heavy elements' by next to nothing, and Bi's in Bi₂Se₃ by over half.", "The gradients are those of the magnetic state, whose order, uneven filling of the orbitals or slight distortion can give a site a gradient or an asymmetry that the structure's symmetry forbids. Where it makes a site's atoms differ, the largest is given. An NQR line leaves out the hyperfine field of that order, which would split it.", "The remaining notes are on the crystal's structure and ground state.", "Without a U, r²SCAN can turn an insulating oxide or halide with moments into a metal.", "r²SCAN can give a metal moments that are too large, or that the real one lacks, and can choose the wrong order."], "caution": "Some of these results are doubtful; see the notes after them.", "values": {"sites": {"Ba": {"Vzz_1e21_V_per_m2": 4.99, "asymmetry": 0.0, "isotope": "137Ba", "quadrupole_coupling_size_MHz": 28.5, "highest_NQR_line_MHz": 14.2}, "La": {"Vzz_1e21_V_per_m2": 0.0}, "Sn": {"Vzz_1e21_V_per_m2": -19.5, "asymmetry": 0.0}, "O1": {"Vzz_1e21_V_per_m2": 6.78, "asymmetry": 0.0, "Vzz_axis": "along ⟨100⟩ (towards a neighbouring Sn)", "isotope": "17O", "quadrupole_coupling_size_MHz": 4.19, "highest_NQR_line_MHz": 1.26}, "O2": {"Vzz_1e21_V_per_m2": 4.02, "asymmetry": 0.0, "Vzz_axis": "along ⟨100⟩ (towards a neighbouring Sn)", "isotope": "17O", "quadrupole_coupling_size_MHz": 2.49, "highest_NQR_line_MHz": 0.747}}}, "structure": {"cell": {"a": 8.538}, "sites": [["Ba", "8c", 0.25, 0.25, 0.25], ["La", "2a", 0, 0, 0], ["Sn", "6b", 0, 0.5, 0.5], ["O", "12d", 0.25, 0, 0.5], ["O", "12e", 0.2692, 0, 0]], "relaxed_in": "r²SCAN", "starting_structure": "a calculated one from the Alexandria database"}, "ground_state": {"method": "r²SCAN", "program": "dft", "energy_above_hull_meV_per_atom": 74, "magnetic_order": "ferromagnetic", "kind_of_order_is_decided_in_this_method": false}, "notes_on_the_results": {"notes": ["By Löwdin's projections, O1's p orbital along the axis of Vzz holds 1.56 electrons, and the two across it 1.73 each on average; O2's p orbital along the axis of Vzz holds 1.56 electrons, and the two across it 1.71 each on average. These counts move charge from anions to cations, so they compare only between sites with like neighbours, and to about 0.03 electron. In our tests an imbalance of under 0.2 electron followed the gradient poorly.", "At Ba and Sn, a coarser mesh of k-points may change the gradient by up to a quarter, or by 0.04 × 10²¹ V/m² where it is small.", "The remaining notes are on the crystal's structure and ground state.", "The magnetic order is undecided, since a rougher run with opposed spins, which are slight within the atomic spheres, ended near or below parallel spins and wasn't followed up.", "The ground state's Fermi level lies about 0.1 eV below a gap of about 3.7 eV, with 1 hole between them for every 20 atoms. A functional without exact exchange, or a high symmetry, can spread out a carrier that the real crystal traps."]}, "run_times": {"this_property": ["r²SCAN single point with electric field gradients, 2 runs (20 atoms, spin-polarised): 20 s (7×7×7 k-mesh) and 25 s (9×9×9 k-mesh) on 16 vCPUs (AMD EPYC).", "r²SCAN single point (20 atoms, 7×7×7 k-mesh, spin-polarised): 31 s on 16 vCPUs (Intel Xeon).", "Together these used 20 vCPU-minutes."]}}